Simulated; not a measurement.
{"formula": "Mg2TeS", "space_group": "P3m1", "property": "point defect", "of": {"defect": "interstitial H"}, "method": {"name": "HSE06 supercell at one k-point, with the atoms held where r²SCAN+rVV10 left them after a search in PBEsol, and corrected for its size", "program": "VASP 6.6.1, with our DFT code for the band gap and the permittivities, and pydefect 0.10.1 for the correction", "known_error": "Hydrogen's levels were 0.09 eV from measured ones on average in eight semiconductors."}, "notes": ["Charges from +1 to −1 were calculated, in a supercell of 48 atoms whose images lie 11.0 Å apart. There, at one mean-value k-point, away from Γ, VASP relaxed eleven defect structures with PBEsol, and then, with r²SCAN+rVV10, the best at each charge that the defect held. A relaxation stops, often at its first step in the second functional, once it is predicted to gain under 4 meV more in the first or 8 meV in the second, and that gain is counted. One that runs out of steps may have up to 50 meV left. The size correction (after Kumagai and Oba) uses a static permittivity of 7.0 to 7.7 by axis.", "Only its likeliest places were calculated, so a lower one may have been missed. Only the nearest neighbours are listed, so longer bonds may be left out.", "The remaining notes are on the crystal's structure and ground state.", "The gap in r²SCAN+rVV10 is typically 20 to 30% too narrow, by our tests.", "With spin–orbit coupling a gap in r²SCAN+rVV10 is usually too narrow, so it needn't be nearer the real one than the gap without."], "caution": "The crystal's structure or ground state is in some doubt; see the notes after the results.", "structure": {"cell": {"a": 4.275, "c": 6.96}, "sites": [["Mg", "1a", 0, 0, 0], ["Mg", "1b", "1/3", "2/3", 0.4371], ["Te", "1a", 0, 0, 0.5984], ["S", "1b", "1/3", "2/3", 0.0867]], "relaxed_in": "r²SCAN+rVV10", "starting_structure": "a calculated one from the Open Quantum Materials Database"}, "values": {"host_band_gap_eV": 2.4, "stable_charges": [1, -1], "transition_levels": [{"charges": "+1/-1", "above_valence_band_eV": 1.25, "below_conduction_band_eV": 1.15}]}, "ground_state": {"method": "r²SCAN+rVV10", "program": "our DFT code", "energy_above_hull_meV_per_atom": 91, "magnetic_order": "none"}, "notes_on_the_results": {"notes": ["VASP then ran HSE06 on four of the defect's structures and on the perfect cell, with the atoms held. Those are the states that were stable in r²SCAN or might become so, and the hybrid hasn't tested any other charge. The valence-band top is the perfect cell's highest level, moved by r²SCAN's step from its k-point to the true top, and the gap of 2.4 eV is HSE06's by our DFT code. These values leave out spin–orbit coupling, which narrows the ground state's gap by 0.27 eV.", "As the Fermi level rises through the gap, the defect's charge goes from +1 to −1. (+1/−1) lies 1.25 eV above the valence-band top and 1.15 eV below the conduction-band bottom. It takes more than one electron at once (negative U), and there the charge 0 lies 0.82 eV higher.", "Counting from the valence-band top, the study from r²SCAN+rVV10's energies, in the same gap, has (+1/−1) at 1.15 eV.", "At a charge of +1, it has 1 S at 1.33 Å, and one Mg atom has moved 1.8 Å away from it. At a charge of −1, it has 3 Mg at 2.04 Å.", "The remaining notes are on the crystal's structure and ground state.", "Another structure of this formula, one from Alexandria in space group I-42d, lies 35 meV per atom below the crystal."]}, "run_times": {"this_property": ["Our DFT code, r²SCAN single point, 2 runs (4 atoms): 9 s (108 k-points) and 10 s (450 k-points) on 4 vCPUs (AMD EPYC).", "Our DFT code, r²SCAN single point with band energies, 2 runs (4 atoms, 108 k-points): 6 s (bands at 3 k-points) and 11 s (bands at 69 k-points) on 4 vCPUs (AMD EPYC).", "Our DFT code, HSE06 single point (4 atoms, 108 k-points): 23 s on 16 vCPUs (Intel Xeon).", "Our DFT code, r²SCAN single point with band energies (4 atoms, 240 k-points, bands at 4 k-points): 4 s on 4 vCPUs (Intel Xeon).", "Our DFT code, r²SCAN DFPT Γ-point phonons, permittivity and Born charges with their ground state (4 atoms, 196 k-points, further k-points of its own for the field's response): 49 s on 4 vCPUs (Intel Xeon).", "pydefect, finite-size charge corrections, 21 runs: 2 to 5 s each on 4 vCPUs (AMD EPYC), summing to 62 s.", "Its runs, timed or not, include those on the perfect crystal, and the semilocal search for the defect's structures."]}}